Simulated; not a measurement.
{"formula": "SbS24I3", "space_group": "R3m", "property": "orbital make-up of the electronic states", "method": {"name": "r²SCAN+rVV10, with Löwdin's projections of the states", "program": "our DFT code", "known_error": "In our tests on 61 crystals, our DFT code and VASP agreed within 0.05 eV on a centre and 1 point on a share nine times in ten, but another choice of orbitals often changes a share by 10 to 60% of itself, and typically moves a centre by 0.1 eV, or by 0.3 for an early metal's d and 0.7 for a metal's p."}, "notes": ["Our DFT code projects the states on free atoms' orbitals, made orthogonal by Löwdin's method, and our own script averages over energy, so counts and shares are approximate.", "A shell's centre is the mean energy of the middle 80% of its filled states, over all its element's atoms, and its marks are the means around their 10% and 90% points. Its count includes its share of the bonds, so a formally empty shell has one too.", "Energies are from the valence-band top, and states are counted down to −17 eV. A shell may have gaps between its marks, so its centre is a mean and needn't be a level. Weight in a distant band can pull a mark far out, and the centre too.", "The shares of the highest filled and the lowest empty state are means over any states that are degenerate with them. Those within 0.3 eV can differ, since a flatter band nearby can outweigh that state.", "The rest of the states lies in shells that aren't named, such as most elements' outer s, or in no orbital, as between the atoms.", "These states are calculated without spin–orbit coupling, which would split I 5p and Sb 5p.", "The remaining notes are on the crystal's structure and ground state.", "In a crystal of molecules, the gap in r²SCAN+rVV10 was typically 35 to 45% narrower than by G₀W₀ in our tests."], "structure": {"cell": {"a": 24.837, "c": 4.33}, "sites": [["Sb", "3a", 0, 0, 0.0201], ["S", "9b", 0.0914, 0.9086, 0.0435], ["S", "9b", 0.2005, 0.7995, 0.0712], ["S", "18c", 0.039, 0.2131, 0.2747], ["S", "18c", 0.0407, 0.4247, 0.7301], ["S", "18c", 0.1175, 0.3681, 0.3007], ["I", "9b", 0.2777, 0.7223, 0.3591]], "relaxed_in": "r²SCAN+rVV10", "starting_structure": "a measured one from the Crystallography Open Database"}, "values": {"filled_shells": {"Sb 5s": {"electrons_per_atom": 1.9, "centre_eV": -8.37, "lower_mark_eV": -12.8, "upper_mark_eV": -2.1}, "Sb 5p": {"electrons_per_atom": 2.5, "centre_eV": null, "lower_mark_eV": null, "upper_mark_eV": -1.1}, "S 3p": {"electrons_per_atom": 4.1, "centre_eV": null, "lower_mark_eV": null, "upper_mark_eV": -0.6}, "I 5p": {"electrons_per_atom": 5.2, "centre_eV": -1.6, "lower_mark_eV": -3.8, "upper_mark_eV": -0.6}}, "shares_within_0.3_eV_of_the_valence_band_top_percent": {"S 3p": 87, "I 5p": 3, "the rest": 9}, "shares_within_0.3_eV_of_the_conduction_band_bottom_percent": {"S 3p": 53, "Sb 5p": 16, "I 5p": 10, "Sb 5s": 1, "the rest": 20}, "shares_of_the_highest_filled_state_percent": {"S 3p": 89, "I 5p": 1, "the rest": 10}, "shares_of_the_lowest_empty_state_percent": {"S 3p": 59, "Sb 5p": 13, "I 5p": 6, "the rest": 23}}, "ground_state": {"method": "r²SCAN+rVV10", "program": "our DFT code", "energy_above_hull_meV_per_atom": 3, "magnetic_order": "none"}, "notes_on_the_results": {"notes": ["Part of Sb 5p lies far down, among the s bands, which pull its lower mark down to −9.6 eV, and can pull its centre too, which comes out at −3.40 eV, so neither is given as a value.", "Part of S 3p lies far down, among the s bands, which pull its lower mark down to −9.2 eV, and can pull its centre too, which comes out at −3.30 eV, so neither is given as a value."]}, "run_times": {"this_property": ["Our DFT code, r²SCAN+rVV10 single point with density of states (28 atoms, 6×6×6 k-mesh, 13×13×13 k-mesh for the density of states): 4.2 min on 16 vCPUs (AMD EPYC)."]}}